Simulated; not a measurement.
{"formula": "ScZrTa2C4", "space_group": "I4/mmm", "property": "optical response and colour of a metal", "method": {"name": "r²SCAN", "program": "dft", "known_error": "In our tests on 21 metals, its reflectance near 633 nm missed the measured one by 4 percentage points in the median, but by 19 to 28 in copper, TiN and AuAl₂, and in an earlier test by 38 in VN."}, "notes": ["The spectrum is that of independent particles, without local fields or spin–orbit coupling. The free electrons' damping isn't calculated, but taken as 0.1 eV. The transitions between bands are smeared by 0.1 eV, and their lifetimes, which would smooth peaks and dips, are left out.", "A reflectance is a flat surface's at normal incidence, and the colour is that of its mirror reflection in daylight. They and ε are means over polarisations. The film is free-standing and has that mean ε, and the sunlight is AM1.5G. The sphere is far smaller than the wavelength, and a value for a range is a mean over photon energy.", "The lowest plasmon is taken as the first energy at which ε₁ rises through zero with an ε₂ under 2, or under 5 if that zero is sharp. The strongest peak of energy loss can lie far higher. Over 8 eV ε₁ often grazes zero, so the plasmon can be many eV wide, and another zero could have counted. Its energy hasn't been tested against measurement."], "structure": {"cell": {"a": 4.558, "c": 9.056}, "sites": [["Sc", "2a", 0, 0, 0], ["Zr", "2b", 0, 0, 0.5], ["Ta", "4d", 0, 0.5, 0.25], ["C", "4c", 0, 0.5, 0], ["C", "4e", 0, 0, 0.2494]], "relaxed_in": "r²SCAN", "starting_structure": "a calculated one from the Alexandria database"}, "values": {"unscreened_plasma_energy_of_free_electrons_eV": 5.12, "least_unscreened_plasma_energy_over_polarisations_eV": 5.04, "polarisation_of_plasmon_and_onset": "none, as they are those of the mean ε", "lowest_plasmon_eV": 21.94, "interband_onset_eV": null, "reflectance_percent": {"450 nm": 40, "550 nm": 40, "633 nm": 39, "650 nm": 39}, "permittivity_at_633_nm": {"ε1": 7.6, "ε2": 12}, "interband_ε2": {"0.5 eV": 13, "0.75 eV": 8.1, "1 eV": 6.7, "1.25 eV": 8.8, "1.5 eV": 9.6, "2 eV": 12, "3 eV": 12, "5 eV": 11}, "colour_CIELAB": {"L*": 69, "a*": 0, "b*": 0, "C*": 0}, "sunlight_absorbed_by_an_opaque_piece_percent": 53, "daylight_through_a_10_nm_film_percent": 34, "width_of_hyperbolic_range_eV": 0.0, "absorption_of_a_small_sphere_in_water_um2_per_um3": {"400 to 700 nm": 12, "700 to 1350 nm": 10}, "mean_interband_ε2_from_800_to_2500_nm": 8.8}, "ground_state": {"method": "r²SCAN", "program": "dft", "energy_above_hull_meV_per_atom": 39, "magnetic_order": "none"}, "notes_on_the_results": {"notes": ["The free electrons' plasma energy is 5.12 eV (5.0 across c and 5.3 along c). The mean ε₁ first rises through zero at 1.23 eV, but with an ε₂ of 10 that is too damped to count as a plasmon. The lowest zero that is sharp, or has little loss, is the plasmon at 21.94 eV.", "Up to 8 eV, the mean ε₂ of the transitions between bands has a local peak of 14 at 3.2 eV. It is already over 1 at 0.3 eV, the lowest energy that is looked at, so no onset is given. A clear window, in which it stays under 1 just above the plasmon, is looked for only where the plasmon lies under 5 eV.", "At 633 nm, depending on the polarisation, it reflects 38% across c and 41% along c, a contrast of 3 points.", "Between 0.5 and 5 eV, a small sphere of it in water absorbs with its most prominent peak at 1.12 eV, where its cross-section for each volume is 13 μm² per μm³ and ε is −3.0 + 8.8i for the polarisation that absorbs most. By 5 eV that cross-section has risen further, to 41. The sphere's plasmon needs ε₁ near −3.5 and a small ε₂.", "From 6.22 eV to 7.19 eV, ε₁ is negative for one polarisation and positive for another, and that is the widest of several such stretches. But to count as hyperbolic it has to be larger in size than ε₂ in both, and no such range is 0.05 eV wide. Within that stretch it comes nearest at 6.99 eV, where ε is 0.75 + 6.8i across c and −0.73 + 6.4i along c."]}, "run_times": {"this_property": ["r²SCAN single point with independent-particle optics (8 atoms, 600 k-points, 87 bands, k·p interpolation between the k-points): 49 s on 4 vCPUs (AMD EPYC)."]}}